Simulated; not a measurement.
{"material": "A free film of antipolar orthorhombic (Pbca) HfO2 with (100) faces, 6 layers of cations thick, at -3% biaxial strain, bare", "series": ["A free film of antipolar orthorhombic (Pbca) HfO2 with (100) faces, 6 layers of cations thick, bare. What changes is the strain.", "A free film of HfO2 with faces that come from the fluorite cube's {100}, 6 layers of cations thick, at -3% biaxial strain, bare. What changes is the phase and its face.", "A free film of a compound in the phase antipolar orthorhombic (Pbca) with (100) faces, 6 layers of cations thick, at -3% biaxial strain, bare. What changes is the compound."], "method": "Plane-wave PAW DFT in VASP 6.6.1, with static nuclei and a 600 eV cutoff, on a neutral periodic film of Hf12O24 with 14 Å of vacuum and a dipole correction. It was cut from the crystal's r²SCAN+rVV10 structure (indexed on a cell of 9.976, 5.215 and 5.042 Å at 90.0°, 90.0° and 90.0°), with a face of 4.890 × 5.059 Å at 90.0°. Energies are on a 2×2 k-mesh that is shifted off Γ. Levels are on a 2×2 one with Γ, which can miss a band's edge, and so are HSE06's energies, as differences from r²SCAN+rVV10's. One-shot HSE06 is HSE06's energy and levels on r²SCAN+rVV10's orbitals, without self-consistency. There is no vibrational energy, substrate or electrode. The learned potential PET-MAD, with an electrostatic term of ours, relaxed 313 arrangements of a face on 2 cuts of the crystal, with the inside held, and then 23 whole films. It also relaxed 42 starts made from the forms that like films take at another thickness or strain, in a smaller cell or in a like compound. This film comes from such a start. With steps from PET-MAD, r²SCAN+rVV10 relaxed 9 structures, and this is the lowest that keeps the phase. The others ended +0.30, +0.32, +0.34, +0.36, +0.41, +0.41, -1.10 and -1.42 eV from it. No larger cell was searched, and no other phase unless this film or a like one fell into it. Every atom was free, with no symmetry. The other functionals' values are single points on that structure and on its crystal's. By our own marks, a film keeps its phase if at most a twentieth of its middle layers' bonds break, as few are new, and as vectors they lie within 0.35 Å of the crystal's on average. A bond that moves by over 1.2 Å counts as broken.", "known_errors": ["r²SCAN+rVV10's bare surface energies, as means over Wulff shapes, against 17 measured on oxides, nearly all by calorimetry on powders: 28% off on average (our mark is 25%), and 7 are too large in size; the changes between them are 79% off (mark 50%), and 37 of 49 go the right way. This missed our marks. The measurements disagree too: monoclinic ZrO2 has 3.45 J/m² by its heat of solution (Radha et al., 2009), and 1.93 by that of adsorbing water (Drazin and Castro, 2015).", "r²SCAN+rVV10's shifts of the outer atoms, against 18 from diffraction on TiO2, Al2O3, MgO and ZnO: 64% off on average (our mark is 40%), and 12 are too large in size; 16 of 18 have the right sign. This missed our marks.", "The crystals' ionisation energies in HSE06, one-shot or self-consistent, against 9 from photoemission on oxides and GaN: 7% off on average (our mark is 10%), and 3 are too large in size; the changes between them are 71% off (mark 50%), and 24 of 27 go the right way. This missed our marks.", "A search with twice the effort, from another seed, found a lower form, by over 0.02 J/m², in 0 of 40 bare films that keep their phase. The largest gain was 0.00 J/m², or 0% of their mean surface energy.", "The records give the forms so found, but a film with no such start may have missed as much.", "In PBEsol, Quantum ESPRESSO's energies for each area differ from VASP's by 1.1% on average, in 82 of our bare films.", "On average over the 348 of our bare HfO2 films that had both, one-shot HSE06 differs from self-consistent HSE06 by 0.3% in the energy for each area, +0.05 eV (+0.6%) in the ionisation energy and +0.13 eV (+2.5%) in the gap.", "Another code, our DFT code, with its own PAW files, puts the polar, antipolar and tetragonal crystals' r²SCAN+rVV10 energies over the monoclinic's within 2.1 meV per cation of VASP's, and within 3.5%."], "doubts": ["Some of these results are doubtful; see the notes after them."], "thickness_at_the_crystal's_density_nm": 1.53, "r²SCAN+rVV10_phase": "Of the 44 bonds that its middle has as cut, it has broken 2, and it has made 0 new. As vectors they lie 0.32 Å from the crystal's. The coordination there is 6.3. So it passes our marks. It is only metastable, as another film that was found lies 1.42 eV a cell (118 meV per cation) lower in r²SCAN+rVV10, at the same lattice. Of the 40 bonds that that one's middle has as cut, it has broken 13, and it has made 7 new. As vectors they lie 0.94 Å from the crystal's. The coordination there is 6.4. So it has left its phase, as it was cut. Of the compound's crystals that we calculated, each turned and strained to fit, the nearest to its middle is monoclinic (P2₁/c), with the atoms a root-mean-square 0.26 Å off, and the next is non-polar orthorhombic (Pbcn), at 0.30 Å. That is no close fit.", "energies": {"about": "The film's energy over that of its crystal under the same strain, for the area of its two faces, so it's their mean.", "excess_energy_J_per_m2": {"r²SCAN+rVV10": 2.299, "r²SCAN": 1.974, "PBEsol": 1.905, "LDA": 2.262, "one-shot HSE06": 1.808, "HSE06": 1.8, "spread_as_percent_of_the_main_value": 22}, "the_compound's_usual_phase": "monoclinic (P2₁/c)", "the_film's_energy_over_that_phase's_crystal_meV_per_cation": {"r²SCAN+rVV10": 702.8, "r²SCAN": 652.6, "PBEsol": 616.0, "LDA": 654.7, "one-shot HSE06": 612.8, "HSE06": 611.1}, "its_own_crystal's_part_of_that_meV_per_cation": {"r²SCAN+rVV10": 111.3, "r²SCAN": 144.5, "PBEsol": 125.8, "LDA": 72.5, "one-shot HSE06": 147.4, "HSE06": 147.9}}, "r²SCAN+rVV10_stress": {"about": "The film's stress beyond its crystal's, as the mean of its two faces. It's positive where a face would shrink, and x is along the cell's first axis.", "excess_stress_N_per_m": {"xx": 3.52, "yy": 7.76, "xy": 0.02}, "the_crystal's_own_GPa": {"xx": -13.35, "yy": -15.02, "xy": 0.01}}, "levels_eV": {"the_top's_vacuum_over_the_bottom's": {"r²SCAN+rVV10": 0.01, "r²SCAN": 0.01, "PBEsol": 0.01, "LDA": 0.0, "HSE06": 0.01}, "about_the_edges": "Against the vacuum beside each face. The film's own edges are its last filled and first empty levels, wherever in the film they lie. The crystal's edges are those of the bulk, placed by the mean potential at the middle layers' cations, so they leave out surface states and confinement.", "the_film's_own_edges": {"r²SCAN+rVV10": {"top": {"ionisation_energy": 7.79, "electron_affinity": 3.49}, "bottom": {"ionisation_energy": 7.79, "electron_affinity": 3.48}, "gap": 4.31}, "one-shot HSE06": {"top": {"ionisation_energy": 8.57, "electron_affinity": 3.01}, "bottom": {"ionisation_energy": 8.56, "electron_affinity": 3.0}, "gap": 5.56}, "HSE06": {"top": {"ionisation_energy": 8.53, "electron_affinity": 3.08}, "bottom": {"ionisation_energy": 8.52, "electron_affinity": 3.07}, "gap": 5.45}}, "the_crystal's_edges": {"r²SCAN+rVV10": {"top": {"ionisation_energy": 8.0, "electron_affinity": 3.03}, "bottom": {"ionisation_energy": 7.99, "electron_affinity": 3.02}, "gap": 4.97}, "one-shot HSE06": {"top": {"ionisation_energy": 8.76, "electron_affinity": 2.55}, "bottom": {"ionisation_energy": 8.75, "electron_affinity": 2.54}, "gap": 6.21}, "HSE06": {"top": {"ionisation_energy": 8.76, "electron_affinity": 2.64}, "bottom": {"ionisation_energy": 8.75, "electron_affinity": 2.63}, "gap": 6.12}}}, "r²SCAN+rVV10_structure": {"about": "Coordinations are Hoppe's effective ones, with their weighted bond lengths. An anion's charge is Bader's, with its hydrogens'. A face's anions are those down to 1.2 Å under its outer layer of cations.", "space_group_within_0.05_A": "P2_1", "its_cut_leaves_two_like_faces": true, "the_crystal": {"coordination": 6.9, "bond_A": 2.112, "bader_charge_e": 2.65, "anions": ["8 O on 3 cations at 2.09 Å, -1.33 e", "8 O on 4 cations at 2.14 Å, -1.32 e"]}, "layers_of_cations_from_the_top": {"coordination": [5.0, 6.5, 6.3, 6.3, 6.5, 5.0], "bond_A": [2.043, 2.108, 2.094, 2.094, 2.108, 2.044], "bader_charge_e": [2.58, 2.65, 2.64, 2.64, 2.65, 2.58]}, "spacings_between_them_A": [2.659, 2.566, 2.714, 2.566, 2.66], "their_changes_from_the_crystal's_percent": [-2.7, 7.9, -0.7, 7.9, -2.7], "each_face's_anions_and_any_foreign_ones_inside": {"top": ["2 O on 2 cations at 2.01 Å, -1.26 e", "1 O on 3 cations at 2.06 Å, -1.30 e", "1 O on 4 cations at 2.20 Å, -1.34 e"], "bottom": ["2 O on 2 cations at 2.01 Å, -1.26 e", "1 O on 3 cations at 2.06 Å, -1.30 e", "1 O on 4 cations at 2.20 Å, -1.34 e"]}, "cell_A": [[4.89, 0.0, 0.0], [0.0, 5.059, 0.0], [0.0, 0.0, 29.3]], "fractional_positions": {"O": "0.9777 0.8111 0.7603; 0.4810 0.2824 0.7540; 0.4411 0.7397 0.6959; 0.9556 0.3013 0.6893; 0.9497 0.7957 0.6723; 0.4322 0.2271 0.6613; 0.5117 0.7413 0.5997; 0.0269 0.3015 0.5946; 0.0011 0.8066 0.5883; 0.5488 0.2358 0.5730; 0.1558 0.6179 0.5158; 0.6225 0.8589 0.5106; 0.1226 0.1406 0.4894; 0.6558 0.3816 0.4842; 0.0487 0.7637 0.4270; 0.5011 0.1930 0.4117; 0.5269 0.6980 0.4055; 0.0117 0.2583 0.4003; 0.9322 0.7726 0.3387; 0.4497 0.2038 0.3278; 0.4556 0.6983 0.3108; 0.9411 0.2599 0.3042; 0.9811 0.7172 0.2460; 0.4777 0.1885 0.2397", "Hf": "0.7402 0.5574 0.7278; 0.2228 0.0442 0.7215; 0.2215 0.5554 0.6388; 0.7527 0.0581 0.6290; 0.2759 0.9811 0.5464; 0.7782 0.5339 0.5463; 0.2783 0.4658 0.4538; 0.7759 0.0185 0.4536; 0.2526 0.9415 0.3710; 0.7214 0.4442 0.3612; 0.7227 0.9554 0.2785; 0.2402 0.4421 0.2722"}}, "notes_on_the_results": {"doubts": ["Any faces with which it leaves its phase are passed over, so its faces needn't be those that it has at other thicknesses.", "It may be partway to the polar orthorhombic (Pca2₁) phase, whose crystal, turned and evenly strained, fits its middle better than its own does: the atoms are a root-mean-square 0.23 Å off, against 0.25.", "It lies on another cut of the crystal than the one that breaks the fewest bonds, on which it ended higher or left its phase. Like films may lie on either cut, and a difference between them can be mainly due to that.", "Though it passes our marks, it may lie between the polar and antipolar phases, so its energy and stress aren't counted as its faces' own.", "No barrier towards the lower film was calculated, so this one may only rest on a shoulder on the way there."]}, "run_times": ["a crystal's r²SCAN+rVV10 relaxation in VASP, with steps from PET-MAD, 4 runs (12 to 24 atoms): 415 to 865 s each on 16 vCPUs (AMD EPYC).", "a search of the faces with the learned potential PET-MAD, 3 runs (36 atoms): 84 to 154 s each on 16 vCPUs (AMD EPYC, Intel Xeon).", "a film's r²SCAN+rVV10 relaxation in VASP, with steps from PET-MAD, 9 runs (36 atoms): 260 to 1,370 s each on 16 vCPUs (AMD EPYC, Intel Xeon).", "relaxations with the learned potential PET-MAD, 7 runs (36 atoms): 35 to 74 s each on 8 vCPUs (AMD EPYC, Intel Xeon).", "a film's single points in VASP, in r²SCAN+rVV10, r²SCAN, PBEsol and the LDA, with Bader's charges by critic2 (36 atoms): 388 s on 16 vCPUs (Intel Xeon).", "a film's one-shot HSE06 single point in VASP, after one in r²SCAN+rVV10 (36 atoms): 241 s on 16 vCPUs (AMD EPYC).", "a film's HSE06 single point in VASP, after one in r²SCAN+rVV10 (36 atoms): 2,156 s on 32 vCPUs (AMD EPYC).", "a crystal's single points in VASP, in r²SCAN+rVV10, r²SCAN, PBEsol and the LDA, with Bader's charges by critic2, 2 runs (24 atoms): 279 to 301 s each on 8 vCPUs (AMD EPYC).", "a crystal's one-shot HSE06 single point in VASP, after one in r²SCAN+rVV10, 3 runs (24 atoms): 127 to 238 s each on 16 vCPUs (AMD EPYC, Intel Xeon).", "a crystal's HSE06 single point in VASP, after one in r²SCAN+rVV10, 4 runs (12 to 24 atoms): 583 to 3,796 s each on 32 vCPUs (AMD EPYC, Intel Xeon).", "a crystal's single points in VASP, in r²SCAN+rVV10, r²SCAN, PBEsol and the LDA, with Bader's charges by critic2, 2 runs (12 to 24 atoms): 176 to 325 s each on 16 vCPUs (AMD EPYC).", "a crystal's one-shot HSE06 single point in VASP, after one in r²SCAN+rVV10 (12 atoms): 135 s on 8 vCPUs (AMD EPYC).", "a crystal's r²SCAN+rVV10 relaxation in VASP, with steps from PET-MAD, 6 runs (12 atoms): 264 to 519 s each on 8 vCPUs (AMD EPYC)."]}